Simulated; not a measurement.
{"formula": "CrCo2Ir", "space_group": "Ama2", "property": "orbital make-up of the electronic states", "method": {"name": "r²SCAN, with Löwdin's projections of the states", "program": "our DFT code", "known_error": "In our tests on 61 crystals, our DFT code and VASP agreed within 0.05 eV on a centre and 1 point on a share nine times in ten, but another choice of orbitals often changes a share by 10 to 60% of itself, and typically moves a centre by 0.1 eV, or by 0.3 for an early metal's d and 0.7 for a metal's p."}, "notes": ["Our DFT code projects the states on free atoms' orbitals, made orthogonal by Löwdin's method, and our own script averages over energy, so counts and shares are approximate.", "A shell's centre is the mean energy of the middle 80% of its filled states, over all its element's atoms, and its marks are the means around their 10% and 90% points. Its count includes its share of the bonds, so a formally empty shell has one too.", "Energies are from the Fermi level, and states are counted down to −12 eV, or −17 for Cr 3d. A shell may have gaps between its marks, so its centre is a mean and needn't be a level. Weight in a distant band can pull a mark far out, and the centre too.", "Densities of states are of both spins, and are converged to about 5%, except beside narrow peaks and in dips. Those at the Fermi level are averaged over about 0.1 eV, so beside a steep edge they take in its tail.", "The rest of the states lies in shells that aren't named, such as most elements' outer s, or in no orbital, as between the atoms. Most metals' empty p shells aren't projected on, so their neighbours' counts and shares take in part of that weight.", "These states are calculated without spin–orbit coupling, which would split Ir 5d.", "The remaining notes are on the crystal's structure and ground state.", "r²SCAN puts the magnetic metals Cr, Fe and Co too low in energy beside many of their compounds, so one that has been made can seem unstable, most of all where that element is among its competing phases.", "r²SCAN can give a metal moments that are too large, or that the real one lacks, and can choose the wrong order."], "values": {"filled_shells": {"Cr 3d": {"electrons_per_atom": 5.0, "centre_eV": -2.62, "lower_mark_eV": -5.3, "upper_mark_eV": -0.7}, "Co 3d": {"electrons_per_atom": 7.7, "centre_eV": -2.76, "lower_mark_eV": -4.9, "upper_mark_eV": -0.9}, "Ir 5d": {"electrons_per_atom": 8.0, "centre_eV": -3.95, "lower_mark_eV": -6.1, "upper_mark_eV": -1.3}}, "states_at_the_fermi_level_per_eV_per_atom": 0.62, "mean_states_per_eV_per_atom_in_ranges_from_the_fermi_level": {"−1.5 to 0 eV": 1.06, "−0.3 to 0 eV": 0.58, "0 to 0.3 eV": 0.68, "0 to 1.5 eV": 1.15}, "shares_at_the_fermi_level_percent": {"Co 3d": 50, "Cr 3d": 24, "Ir 5d": 14, "the rest": 12}, "states_at_the_fermi_level_per_eV_per_atom_of_its_element": {"Cr 3d": 0.59, "Co 3d": 0.63, "Ir 5d": 0.35}}, "structure": {"cell": {"a": 4.2, "b": 8.987, "c": 5.193}, "sites": [["Cr", "4b", 0.25, 0.1665, 0], ["Co", "4b", 0.25, 0.1616, 0.4921], ["Co", "4b", 0.25, 0.4194, 0.7549], ["Ir", "4b", 0.25, 0.4114, 0.2457]], "relaxed_in": "r²SCAN", "starting_structure": "a calculated one from the Open Quantum Materials Database"}, "ground_state": {"method": "r²SCAN", "program": "our DFT code", "energy_above_hull_meV_per_atom": 103, "magnetic_order": "ferrimagnetic"}, "notes_on_the_results": {"notes": ["Within 1.5 eV of the Fermi level the density of states, per eV and atom and averaged over about 0.1 eV, is highest (1.67) at +0.90 eV. It stays above half of that from +0.28 to +1.43 eV. Within 1.5 eV of the Fermi level it is lowest (0.56) at −0.20 eV."]}, "run_times": {"this_property": ["Our DFT code, r²SCAN single point with density of states (8 atoms, 576 k-points, 3,600-point k-mesh for the density of states, spin-polarised): 89 s on 16 vCPUs (AMD EPYC)."]}}